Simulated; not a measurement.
{"formula": "Tl3Pm2YSe6", "space_group": "C2/m", "property": "electric field gradients and quadrupole couplings", "method": {"name": "r²SCAN+rVV10", "program": "our DFT code", "known_error": "In our tests on 74 crystals, 83 quadrupole couplings of various elements lay typically 10% from the measured ones, and within 25% four times in five, though small ones can be far off."}, "notes": ["The gradients are for atoms at rest. Vzz is the tensor's principal value of largest size. A site's number counts its element's sites in the structure's order.", "Spin–orbit coupling is left out, which can move the gradients at and beside Tl. In our tests it moved some heavy elements' by next to nothing, and Bi's in Bi₂Se₃ by over half.", "We haven't compared a gradient at Tl1 and Tl2 with measurement, so the known error doesn't cover it.", "The remaining notes are on the crystal's structure and ground state.", "Pm is calculated as trivalent, with its 4f electrons held in the core, so their moment and levels are left out. Its PAW file is pslibrary's, regenerated with an added f projector that was set by agreement with VASP.", "The gap in r²SCAN+rVV10 is typically 20 to 30% too narrow, by our tests.", "The ground state's values with spin–orbit coupling are our DFT code's without it, plus the changes that VASP finds in r²SCAN, since our DFT code can't add it with our PAW files that hold 4f electrons in the core."], "structure": {"cell": {"a": 7.295, "b": 12.632, "c": 8.054, "beta": 107.57}, "sites": [["Tl", "2a", 0, 0, 0], ["Tl", "4g", 0, 0.3318, 0], ["Pm", "4h", 0, 0.1665, 0.5], ["Y", "2d", 0, 0.5, 0.5], ["Se", "4i", 0.2434, 0, 0.7114], ["Se", "8j", 0.2332, 0.3365, 0.7094]], "relaxed_in": "r²SCAN+rVV10", "starting_structure": "a calculated one from the Alexandria database"}, "values": {"sites": {"Tl1": {"Vzz_1e21_V_per_m2": -5.87, "asymmetry": 0.32}, "Tl2": {"Vzz_1e21_V_per_m2": -5.61, "asymmetry": 0.11}, "Pm": {"Vzz_1e21_V_per_m2": null}, "Y": {"Vzz_1e21_V_per_m2": 0.47, "asymmetry": 0.66}, "Se1": {"Vzz_1e21_V_per_m2": 2.52, "asymmetry": 0.23, "Vzz_axis": "at 49° to its shortest bond (to Y)"}, "Se2": {"Vzz_1e21_V_per_m2": 2.37, "asymmetry": 0.18, "Vzz_axis": "at 49° to its shortest bond (to Y)"}}}, "ground_state": {"method": "r²SCAN+rVV10", "program": "our DFT code", "energy_above_hull_meV_per_atom": 2, "magnetic_order_without_4f_moments": "none"}, "notes_on_the_results": {"notes": ["In 10²¹ V/m², Vzz comes out as +2.19 (asymmetry 0.12) at Pm. That isn't given as a value, since the 4f electrons are frozen as a round shell, which leaves out their own gradient.", "By Löwdin's projections, Se1's p orbital along the axis of Vzz holds 1.54 electrons, and the two across it 1.58 each on average; Se2's p orbital along the axis of Vzz holds 1.54 electrons, and the two across it 1.58 each on average. These counts move charge from anions to cations, so they compare only between sites with like neighbours, and to about 0.03 electron. In our tests an imbalance of under 0.2 electron followed the gradient poorly."]}, "run_times": {"this_property": ["Our DFT code, r²SCAN+rVV10 single point with electric field gradients (12 atoms, 108 k-points): 7 s on 16 vCPUs (AMD EPYC).", "Our DFT code, r²SCAN+rVV10 single point (12 atoms, 108 k-points): 19 s on 16 vCPUs (Intel Xeon).", "Together these used 6.9 vCPU-minutes."]}}